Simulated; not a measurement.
{"stack_from_the_bottom_up": "Ir(111) | 15 atomic planes of N-terminated TiN(111) | Ir(111)", "subject": "The electrical resistance and the adhesion of a thin crystalline layer between two conductors, as at the floor of a via in a chip's wiring.", "series": ["Conductors on both sides of 15 atomic planes of N-terminated TiN(111) (what changes is the conductor, and with it the match of the lattices)", "Films of N-terminated TiN(111) between two crystals of Ir(111) (what changes is the film's thickness)"], "method": {"structure": "Plane-wave PAW r²SCAN in our DFT code, at 0 K, with a smooth cutoff centred on 570 eV and no spin–orbit coupling. The slab has 350 atoms and 102 Å², with vacuum beyond it and a dipole correction. Its crystals share one plane lattice, at which each bulk was relaxed along the normal. Each lead's outer planes keep that bulk's spacing, and the upper ones move as one block. The rest was relaxed with 8 k-points in the plane and 0.2 eV of Gaussian smearing, without spin.", "search": "The learned potentials PET-MAD-XS and PET-MAD proposed forms, in 1,215 relaxations and short anneals. Those varied each crystal's translation and twin, and the number of each lead's atoms at its face (by whole formula units), which come from or go to its bulk. The first, independent searches ended 0.00 and 0.03 J/m² over PET-MAD's lowest, and others went on from their forms, so a lower one may well exist. r²SCAN relaxed 7 forms, and the lowest that kept both leads' crystals whole is given. The faces, their terminations and orientation, and the repeat were chosen, and not searched. The interfaces were kept sharp, so mixing and reaction weren't tried.", "resistance": "Landauer transmission at zero bias between two semi-infinite perfect crystals, from plane-wave PAW DFT in our DFT code, in r²SCAN, PBEsol and LAK (the meta-GGA of Lebeda, Aschebrock and Kümmel), all on one structure. The junction's potential comes from a slab of 510 atoms, with about 15 Å or more of each crystal, k-points that span 38 Å or more, a Gaussian smearing of 0.1 eV and no search for lower electronic states. Each crystal's potential comes from a bulk run of its own. The plane waves fade out smoothly around 570 eV in r²SCAN, 480 eV in PBEsol and 570 eV in LAK. The conductance per area, G, is averaged over the electrons' energies at 300 K, with the atoms at rest, and is summed over 52 inequivalent k-points in r²SCAN, on a fixed mesh of 10×10. With G₁ and G₂ the perfect crystals' ballistic conductances, the specific resistance is 1/G − (1/G₁ + 1/G₂)/2, a formula that takes the arriving electrons' directions to be randomised. 1 fΩ m² is 10⁻¹⁵ Ω m².", "adhesion": "The work of adhesion parts two materials. A bare lead is left with a perfect, pure face, for which any atoms come from or go to its bulk, and a film stays on its other side. Each half keeps the stack's plane lattice, and was shaken and relaxed by r²SCAN, with no search for reconstructions. The energies are single points with 16 k-points and 0.15 eV of smearing, extrapolated to none, each with a search for lower electronic states, which tries other magnetic orders in r²SCAN only. PBEsol and RPBE use r²SCAN's structures, scaled evenly to their own mean volume of the two leads."}, "checks_and_errors": {"resistance": "This method missed its lab check. On sharp joins of 27 pairs of elemental metals, the main method differed from the resistances measured in cold, mostly sputtered multilayers by a factor of 1.8 on average, with 16 too high, and several off by over threefold. A magnet counted by a quarter of the sum of its two spins' resistances. Without the 4 pairs that mix most in those samples the mean factor was 1.6. Where two pairs' measurements differ by over 75%, it ordered them rightly 83% of the time. Through a layer of h-BN it was many orders of magnitude under the one measurement, whose transferred sheet may not have been in clean contact. We found no usable measurement for a conducting liner, a residue or a compound's join. As a second code, SIESTA with TBtrans repeated 88 of our smaller junctions in PBEsol, on the same structures and by the same formula. Of those, 53 had a liner or residue, and 81 were drawn at random. It gave no result on 2 more. It hadn't finished 2 more. Our DFT code's whole resistance differed from SIESTA's by a median 1.9%, and by at most 17%.", "adhesion": "Works of adhesion missed our lab check, on 12 similar pairs, nearly all with Cu. Clean cells at 0 K differed from the measurements, most of which were made hot, by 99% of their size on average (10 too high).", "our_tests_of_these_stacks": "In 12 stacks, longer leads with refined k-points moved the resistance by under 4%, but by 9% through graphene. In eight, denser k-points moved the work by under 1%. Relaxing 4 Å more of each lead moved the work by up to 3%, and the resistance by up to 4% in six joins and by 5, 9 and 21% through three crystalline films. In 11 such stacks drawn at random, a search of twice the effort from another seed found a form over 0.01 J/m² lower once, by 0.08 J/m². The match matters more: Mo(001) | TiN(001) | Mo(001) had about three times the resistance and twice the adhesion with Mo[100] along TiN[110], atom for atom, as with their cube axes aligned, at 8:9 cells.", "limits": "The film has no vacancies or grain boundaries, and its atoms are at rest, so it lacks a real film's own resistivity, and its resistance needn't rise with its thickness. A real liner is often amorphous, off its formula or oxidised. A small repeat has no widely spaced misfit dislocations, and fixes the crystals' orientation and strain."}, "layers_in_r²SCAN": {"lower Ir": {"crystal": "fcc", "surface_cells": 16, "principal_strains_in_the_plane_percent": [-0.3, -0.3], "strain_along_the_normal_percent": 0.1}, "TiN": {"crystal": "rock salt", "surface_cells": 13, "principal_strains_in_the_plane_percent": [0.5, 0.5], "height_from_its_lowest_atom_to_its_highest_A": 17.03, "mean_and_largest_distance_of_an_atom_from_its_crystal's_site_A": [0.05, 0.28], "least_angle_between_its_closest_rows_of_metal_atoms_and_those_of_the_crystal_below_deg": 14}, "upper Ir": {"crystal": "fcc", "surface_cells": 16, "principal_strains_in_the_plane_percent": [-0.3, -0.3], "strain_along_the_normal_percent": 0.1, "least_angle_between_its_closest_rows_of_metal_atoms_and_those_of_the_crystal_below_deg": 14, "orientation": "the lower lead's, turned by 180° about the normal"}, "atoms_added_to_the_lower_and_the_upper_lead's_perfect_face": [-2, -3]}, "resistance": {"by_method": {"r²SCAN": {"specific_resistance_fOhm_m2": 2.71, "conductance_per_fOhm_m2": 0.3085, "perfect_crystal's_ballistic_conductance_per_fOhm_m2": 1.88, "percent_of_channels_reflected": 83.6, "change_in_the_resistance_on_every_other_k_point_percent": 1.8}, "PBEsol": {"specific_resistance_fOhm_m2": 2.42, "conductance_per_fOhm_m2": 0.3391, "perfect_crystal's_ballistic_conductance_per_fOhm_m2": 1.9, "percent_of_channels_reflected": 82.2, "change_in_the_resistance_on_every_other_k_point_percent": 1.2}, "LAK": {"specific_resistance_fOhm_m2": 2.87, "conductance_per_fOhm_m2": 0.2934, "perfect_crystal's_ballistic_conductance_per_fOhm_m2": 1.85, "percent_of_channels_reflected": 84.1, "change_in_the_resistance_on_every_other_k_point_percent": 1.4}, "PBEsol+SOC": {"no_result": "It ran out of memory."}}, "range_across_methods_as_percent_of_their_mean": 16.7, "what_it_adds_to_a_via_of_10_by_10_nm_in_r²SCAN_ohm": 27.1}, "adhesion": {"lower Ir | TiN": {"work_of_adhesion_J_m2": {"r²SCAN": 1.82, "PBEsol": 2.24, "RPBE": 1.12}, "work_functions_of_the_parted_faces_in_r²SCAN_eV": {"lower half": 5.57, "upper half": 6.75}}, "TiN | upper Ir": {"work_of_adhesion_J_m2": {"r²SCAN": 1.84, "PBEsol": 2.21, "RPBE": 1.16}, "work_functions_of_the_parted_faces_in_r²SCAN_eV": {"lower half": 6.75, "upper half": 5.57}}}, "other_low_forms": [{"r²SCAN_energy_over_the_given_form_J_m2": 0.02, "atoms_added_to_the_lower_and_the_upper_lead's_perfect_face": [-2, -2], "r²SCAN_specific_resistance_fOhm_m2": 2.62}], "with_copper_for_comparison": {"Cu(111) | 15 atomic planes of N-terminated TiN(111) | Cu(111)": {"specific_resistance_fOhm_m2": {"r²SCAN": 2.87, "PBEsol": 2.48, "LAK": 3.1}, "work_of_adhesion_J_m2": {"r²SCAN": 1.85, "PBEsol": 2.17, "RPBE": 0.94}}}, "bonds_and_charges_in_r²SCAN": {"lower Ir | TiN": {"spacing_of_the_two_first_layers_A": 1.88, "their_ranges_of_heights_A": [0.07, 0.28], "pairs_of_the_two_materials": {"Ir-N": {"shortest_A": 1.99, "within_2.54_A": {"per_nm2": 14.7, "mean_A": 2.08}}, "Ir-Ti": {"shortest_A": 2.9, "within_3.43_A": {"per_nm2": 22.6, "mean_A": 3.17}}}, "atoms_at_the_interface": {"lower Ir": {"Ir": {"atoms": 14, "mean_bader_charge_e": 0.23}}, "TiN": {"N": {"atoms": 13, "mean_bader_charge_e": -1.41}}}}, "TiN | upper Ir": {"spacing_of_the_two_first_layers_A": 1.87, "their_ranges_of_heights_A": [0.25, 0.04], "pairs_of_the_two_materials": {"N-Ir": {"shortest_A": 1.99, "within_2.54_A": {"per_nm2": 12.8, "mean_A": 2.0}}, "Ti-Ir": {"shortest_A": 2.94, "within_3.43_A": {"per_nm2": 19.6, "mean_A": 3.16}}}, "atoms_at_the_interface": {"TiN": {"N": {"atoms": 13, "mean_bader_charge_e": -1.41}}, "upper Ir": {"Ir": {"atoms": 13, "mean_bader_charge_e": 0.24}}}}, "the leads' deeper relaxed planes": {"lower Ir": {"Ir": {"atoms": 32, "mean_bader_charge_e": 0.0}}, "upper Ir": {"Ir": {"atoms": 32, "mean_bader_charge_e": 0.0}}}, "net_bader_charge_e_per_nm2": {"lower Ir": 3.3, "TiN": -6.4, "upper Ir": 3.1}}, "structure": {"about": "The relaxed slab. Its first 32 atoms and its next 32 are perfect crystal, which the lower and the upper lead continue.", "cell_A": [[10.8468, 0.0, 0.0], [-5.4234, 9.3936, 0.0], [0.0, 0.0, 52.0]], "atoms_A": [["Ir", 5.423, 3.131, 8.723], ["Ir", 4.068, 5.48, 8.723], ["Ir", 2.712, 7.828, 8.723], ["Ir", 6.779, 0.783, 8.723], ["Ir", 8.135, 3.131, 8.723], ["Ir", 6.779, 5.48, 8.723], ["Ir", 5.423, 7.828, 8.723], ["Ir", 9.491, 0.783, 8.723], ["Ir", 0.0, 3.131, 8.723], ["Ir", -1.356, 5.48, 8.723], ["Ir", -2.712, 7.828, 8.723], ["Ir", 1.356, 0.783, 8.723], ["Ir", 2.712, 3.131, 8.723], ["Ir", 1.356, 5.48, 8.723], ["Ir", 0.0, 7.828, 8.723], ["Ir", 4.068, 0.783, 8.723], ["Ir", 4.068, 3.914, 6.5], ["Ir", 2.712, 6.262, 6.5], ["Ir", 1.356, 8.611, 6.5], ["Ir", 5.423, 1.566, 6.5], ["Ir", 6.779, 3.914, 6.5], ["Ir", 5.423, 6.262, 6.5], ["Ir", 4.068, 8.611, 6.5], ["Ir", 8.135, 1.566, 6.5], ["Ir", -1.356, 3.914, 6.5], ["Ir", -2.712, 6.262, 6.5], ["Ir", -4.068, 8.611, 6.5], ["Ir", 0.0, 1.566, 6.5], ["Ir", 1.356, 3.914, 6.5], ["Ir", 0.0, 6.262, 6.5], ["Ir", -1.356, 8.611, 6.5], ["Ir", 2.712, 1.566, 6.5], ["Ir", 8.452, 3.268, 42.381], ["Ir", 9.808, 0.919, 42.381], ["Ir", 5.741, 7.965, 42.381], ["Ir", 7.097, 5.616, 42.381], ["Ir", 5.741, 3.268, 42.381], ["Ir", 7.097, 0.919, 42.381], ["Ir", 3.029, 7.965, 42.381], ["Ir", 4.385, 5.616, 42.381], ["Ir", 3.029, 3.268, 42.381], ["Ir", 4.385, 0.919, 42.381], ["Ir", 0.317, 7.965, 42.381], ["Ir", 1.673, 5.616, 42.381], ["Ir", 0.317, 3.268, 42.381], ["Ir", 1.673, 0.919, 42.381], ["Ir", -2.394, 7.965, 42.381], ["Ir", -1.039, 5.616, 42.381], ["Ir", 7.097, 4.051, 44.604], ["Ir", 8.452, 1.702, 44.604], ["Ir", 4.385, 8.747, 44.604], ["Ir", 5.741, 6.399, 44.604], ["Ir", 4.385, 4.051, 44.604], ["Ir", 5.741, 1.702, 44.604], ["Ir", 1.673, 8.747, 44.604], ["Ir", 3.029, 6.399, 44.604], ["Ir", 1.673, 4.051, 44.604], ["Ir", 3.029, 1.702, 44.604], ["Ir", -1.039, 8.747, 44.604], ["Ir", 0.317, 6.399, 44.604], ["Ir", -1.039, 4.051, 44.604], ["Ir", 0.317, 1.702, 44.604], ["Ir", -3.75, 8.747, 44.604], ["Ir", -2.394, 6.399, 44.604], ["Ir", 9.59, 0.52, 15.347], ["Ir", 8.386, 2.942, 15.323], ["Ir", 6.647, 5.703, 15.357], ["Ir", 1.381, 0.999, 15.313], ["Ir", -1.553, 5.488, 15.344], ["Ir", -2.814, 7.953, 15.317], ["Ir", 4.103, 0.866, 15.328], ["Ir", 2.84, 3.249, 15.351], ["Ir", 1.147, 5.346, 15.317], ["Ir", -0.101, 7.795, 15.331], ["Ir", 6.85, 0.695, 15.326], ["Ir", 5.62, 3.149, 15.344], ["Ir", 4.097, 5.544, 15.286], ["Ir", 2.595, 7.661, 15.336], ["Ir", 8.171, 1.523, 13.157], ["Ir", 6.83, 3.929, 13.175], ["Ir", 5.416, 6.304, 13.134], ["Ir", 4.066, 8.561, 13.143], ["Ir", -0.01, 1.561, 13.171], ["Ir", -1.342, 3.898, 13.167], ["Ir", -2.766, 6.303, 13.16], ["Ir", -4.098, 8.654, 13.153], ["Ir", 2.722, 1.605, 13.158], ["Ir", 1.342, 3.892, 13.156], ["Ir", -0.054, 6.238, 13.157], ["Ir", -1.372, 8.64, 13.155], ["Ir", 5.462, 1.571, 13.162], ["Ir", 4.115, 3.925, 13.147], ["Ir", 2.683, 6.222, 13.148], ["Ir", 1.339, 8.577, 13.152], ["Ir", 6.788, 2.354, 10.932], ["Ir", 5.428, 4.699, 10.924], ["Ir", 4.062, 7.045, 10.914], ["Ir", 8.131, -0.008, 10.925], ["Ir", -1.35, 2.346, 10.93], ["Ir", -2.711, 4.7, 10.933], ["Ir", -4.072, 7.051, 10.92], ["Ir", -0.005, -0.007, 10.928], ["Ir", 1.352, 2.348, 10.929], ["Ir", -0.002, 4.688, 10.929], ["Ir", -1.363, 7.051, 10.926], ["Ir", 2.71, 0.009, 10.922], ["Ir", 4.075, 2.353, 10.928], ["Ir", 2.715, 4.694, 10.928], ["Ir", 1.347, 7.039, 10.924], ["Ir", 5.422, 0.003, 10.918], ["N", 7.042, 0.478, 17.299], ["N", 4.143, 1.092, 17.306], ["N", 1.236, 1.803, 17.169], ["N", 9.131, 2.625, 17.169], ["N", 6.169, 3.326, 17.26], ["N", 3.308, 4.003, 17.208], ["N", 0.482, 4.794, 17.161], ["N", -2.494, 5.481, 17.179], ["N", 5.407, 6.159, 17.026], ["N", 2.549, 6.985, 17.247], ["N", -0.364, 7.659, 17.305], ["N", -3.347, 8.283, 17.228], ["N", 4.602, 9.104, 17.153], ["Ti", 2.922, 8.664, 18.132], ["Ti", -0.004, 9.335, 18.229], ["Ti", 2.456, 0.592, 18.155], ["Ti", -0.458, 1.413, 18.105], ["Ti", 7.475, 2.173, 18.169], ["Ti", 4.541, 2.8, 18.191], ["Ti", 1.65, 3.503, 18.103], ["Ti", -1.2, 4.299, 18.082], ["Ti", 6.675, 5.005, 18.169], ["Ti", 3.778, 5.703, 18.167], ["Ti", 0.904, 6.45, 18.179], ["Ti", -2.046, 7.153, 18.178], ["Ti", 5.801, 7.887, 18.137], ["N", 8.758, 0.915, 19.497], ["N", 5.821, 1.63, 19.541], ["N", 2.893, 2.338, 19.511], ["N", -0.01, 3.07, 19.461], ["N", 7.911, 3.799, 19.491], ["N", 4.99, 4.519, 19.499], ["N", 2.093, 5.24, 19.489], ["N", -0.833, 5.948, 19.498], ["N", -3.773, 6.665, 19.484], ["N", 4.18, 7.406, 19.476], ["N", 1.262, 8.134, 19.533], ["N", -1.686, 8.835, 19.53], ["N", 0.82, 0.164, 19.478], ["Ti", 4.591, 9.087, 20.683], ["Ti", 7.092, 0.427, 20.716], ["Ti", 4.145, 1.137, 20.722], ["Ti", 1.236, 1.855, 20.682], ["Ti", 9.165, 2.597, 20.686], ["Ti", 6.223, 3.313, 20.711], ["Ti", 3.312, 4.043, 20.702], ["Ti", 0.411, 4.752, 20.681], ["Ti", -2.517, 5.462, 20.689], ["Ti", 5.419, 6.195, 20.702], ["Ti", 2.514, 6.939, 20.701], ["Ti", -0.424, 7.632, 20.721], ["Ti", -3.349, 8.338, 20.697], ["N", -0.429, 1.384, 21.9], ["N", 7.502, 2.11, 21.911], ["N", 4.574, 2.826, 21.917], ["N", 1.656, 3.544, 21.904], ["N", -1.256, 4.272, 21.904], ["N", 6.667, 4.996, 21.912], ["N", 3.746, 5.718, 21.911], ["N", 0.831, 6.436, 21.91], ["N", -2.095, 7.156, 21.912], ["N", 5.829, 7.885, 21.909], ["N", 2.917, 8.612, 21.913], ["N", -0.008, 9.329, 21.918], ["N", 2.485, 0.654, 21.91], ["Ti", 0.829, 0.18, 23.122], ["Ti", 8.761, 0.897, 23.118], ["Ti", 5.835, 1.62, 23.132], ["Ti", 2.911, 2.35, 23.125], ["Ti", -0.007, 3.067, 23.117], ["Ti", 7.918, 3.786, 23.121], ["Ti", 4.994, 4.512, 23.125], ["Ti", 2.073, 5.236, 23.123], ["Ti", -0.849, 5.95, 23.121], ["Ti", -3.763, 6.68, 23.125], ["Ti", 4.162, 7.403, 23.123], ["Ti", 1.243, 8.126, 23.13], ["Ti", -1.679, 8.847, 23.13], ["N", 1.24, 1.863, 24.346], ["N", 9.169, 2.586, 24.345], ["N", 6.249, 3.309, 24.35], ["N", 3.327, 4.032, 24.35], ["N", 0.407, 4.753, 24.345], ["N", -2.513, 5.475, 24.348], ["N", 5.415, 6.198, 24.35], ["N", 2.495, 6.92, 24.349], ["N", -0.427, 7.642, 24.348], ["N", -3.348, 8.366, 24.349], ["N", 4.581, 9.089, 24.348], ["N", 7.085, 0.419, 24.35], ["N", 4.161, 1.141, 24.35], ["Ti", 2.492, 0.66, 25.561], ["Ti", -0.429, 1.383, 25.561], ["Ti", 7.5, 2.102, 25.564], ["Ti", 4.58, 2.826, 25.565], ["Ti", 1.658, 3.548, 25.557], ["Ti", -1.258, 4.273, 25.559], ["Ti", 6.67, 4.992, 25.563], ["Ti", 3.745, 5.716, 25.562], ["Ti", 0.825, 6.44, 25.56], ["Ti", -2.095, 7.163, 25.563], ["Ti", 5.831, 7.887, 25.562], ["Ti", 2.907, 8.609, 25.561], ["Ti", -0.013, 9.331, 25.567], ["N", 2.914, 2.343, 26.778], ["N", -0.009, 3.066, 26.774], ["N", 7.914, 3.789, 26.776], ["N", 4.997, 4.512, 26.777], ["N", 2.078, 5.235, 26.775], ["N", -0.845, 5.96, 26.775], ["N", -3.765, 6.682, 26.775], ["N", 4.162, 7.404, 26.774], ["N", 1.242, 8.129, 26.776], ["N", -1.678, 8.85, 26.778], ["N", 0.826, 0.177, 26.775], ["N", 8.751, 0.901, 26.777], ["N", 5.831, 1.624, 26.781], ["Ti", 4.168, 1.137, 28.015], ["Ti", 1.246, 1.861, 28.0], ["Ti", 9.165, 2.594, 27.998], ["Ti", 6.241, 3.31, 28.012], ["Ti", 3.325, 4.027, 28.003], ["Ti", 0.407, 4.752, 27.992], ["Ti", -2.516, 5.476, 27.997], ["Ti", 5.412, 6.195, 27.999], ["Ti", 2.493, 6.927, 27.999], ["Ti", -0.422, 7.646, 28.001], ["Ti", -3.342, 8.366, 28.002], ["Ti", 4.581, 9.093, 27.997], ["Ti", 7.085, 0.425, 28.008], ["N", 4.586, 2.825, 29.226], ["N", 1.667, 3.55, 29.21], ["N", -1.266, 4.269, 29.208], ["N", 6.661, 4.99, 29.216], ["N", 3.749, 5.718, 29.211], ["N", 0.82, 6.446, 29.208], ["N", -2.101, 7.167, 29.213], ["N", 5.832, 7.886, 29.208], ["N", 2.907, 8.611, 29.213], ["N", -0.013, 9.336, 29.224], ["N", 2.5, 0.662, 29.219], ["N", -0.424, 1.378, 29.208], ["N", 7.496, 2.1, 29.223], ["Ti", 5.829, 1.619, 30.464], ["Ti", 2.93, 2.347, 30.429], ["Ti", 0.003, 3.065, 30.398], ["Ti", 7.906, 3.781, 30.422], ["Ti", 4.986, 4.513, 30.444], ["Ti", 2.077, 5.256, 30.4], ["Ti", -0.86, 5.954, 30.397], ["Ti", -3.782, 6.666, 30.418], ["Ti", 4.162, 7.415, 30.413], ["Ti", 1.231, 8.148, 30.424], ["Ti", -1.681, 8.845, 30.448], ["Ti", 0.846, 0.172, 30.424], ["Ti", 8.768, 0.9, 30.426], ["N", 6.238, 3.304, 31.66], ["N", 3.338, 4.044, 31.621], ["N", 0.406, 4.754, 31.576], ["N", -2.53, 5.471, 31.609], ["N", 5.404, 6.201, 31.639], ["N", 2.492, 6.932, 31.604], ["N", -0.445, 7.65, 31.613], ["N", -3.348, 8.359, 31.636], ["N", 4.589, 9.093, 31.626], ["N", 7.086, 0.425, 31.648], ["N", 4.177, 1.135, 31.674], ["N", 1.262, 1.857, 31.616], ["N", 9.175, 2.577, 31.606], ["Ti", 7.52, 2.052, 33.016], ["Ti", 4.657, 2.84, 33.088], ["Ti", 1.703, 3.58, 32.913], ["Ti", -1.262, 4.236, 32.922], ["Ti", 6.671, 4.983, 32.994], ["Ti", 3.755, 5.747, 32.96], ["Ti", 0.769, 6.432, 32.913], ["Ti", -2.159, 7.154, 32.952], ["Ti", 5.816, 7.898, 32.931], ["Ti", 2.891, 8.575, 32.951], ["Ti", -0.068, 9.328, 33.091], ["Ti", 2.502, 0.698, 33.01], ["Ti", -0.394, 1.369, 32.952], ["N", 7.941, 3.753, 33.875], ["N", 4.978, 4.559, 33.974], ["N", 2.046, 5.271, 33.823], ["N", -0.883, 5.925, 33.814], ["N", -3.813, 6.665, 33.95], ["N", 4.163, 7.452, 33.949], ["N", 1.193, 8.085, 33.856], ["N", -1.734, 8.812, 33.958], ["N", 0.856, 0.163, 33.938], ["N", 8.812, 0.872, 33.906], ["N", 5.873, 1.614, 34.057], ["N", 2.944, 2.403, 33.921], ["N", 0.033, 3.084, 33.81], ["Ir", 4.502, 5.336, 35.776], ["Ir", 3.368, 7.788, 35.763], ["Ir", 6.837, 1.144, 35.792], ["Ir", 7.091, 5.871, 35.788], ["Ir", 9.571, 0.937, 35.773], ["Ir", 8.366, 3.414, 35.79], ["Ir", -0.977, 5.71, 35.788], ["Ir", -2.207, 8.128, 35.791], ["Ir", 1.439, 0.723, 35.775], ["Ir", 0.231, 3.224, 35.789], ["Ir", 1.775, 5.524, 35.785], ["Ir", 0.567, 7.977, 35.756], ["Ir", 2.905, 3.068, 35.792], ["Ir", 3.069, 6.373, 37.951], ["Ir", 1.717, 8.784, 37.924], ["Ir", 5.712, 1.714, 37.972], ["Ir", 4.375, 3.973, 37.95], ["Ir", 5.73, 6.4, 37.948], ["Ir", 4.409, 8.744, 37.947], ["Ir", 8.393, 1.758, 37.943], ["Ir", 7.061, 4.093, 37.942], ["Ir", -2.377, 6.435, 37.945], ["Ir", -3.734, 8.722, 37.945], ["Ir", 0.283, 1.675, 37.955], ["Ir", -1.054, 4.08, 37.953], ["Ir", 0.367, 6.413, 37.946], ["Ir", -0.989, 8.768, 37.95], ["Ir", 3.022, 1.661, 37.94], ["Ir", 1.655, 4.022, 37.96], ["Ir", 1.682, 7.18, 40.178], ["Ir", 5.745, 0.144, 40.178], ["Ir", 4.382, 2.476, 40.183], ["Ir", 3.025, 4.818, 40.183], ["Ir", 4.388, 7.179, 40.176], ["Ir", 8.452, 0.14, 40.168], ["Ir", 7.091, 2.493, 40.188], ["Ir", 5.736, 4.827, 40.171], ["Ir", -3.747, 7.184, 40.175], ["Ir", 0.315, 0.133, 40.177], ["Ir", -1.05, 2.493, 40.183], ["Ir", -2.398, 4.842, 40.179], ["Ir", -1.026, 7.189, 40.176], ["Ir", 3.034, 0.136, 40.173], ["Ir", 1.661, 2.48, 40.178], ["Ir", 0.313, 4.839, 40.192]]}, "run_times": ["r²SCAN relaxation of a bulk crystal, in our DFT code, 2 runs (1 to 2 atoms): 5 to 6 s each on 8 vCPUs (AMD EPYC).", "r²SCAN relaxation of the bulk crystals on their common plane lattice, in our DFT code (2 atoms): 31 s on 8 vCPUs (AMD EPYC).", "search for the stack's forms with the learned potentials PET-MAD-XS and PET-MAD, 4 runs (349 to 350 atoms): 1,711 to 4,797 s each on 32 vCPUs (AMD EPYC).", "r²SCAN relaxation of the stack, in our DFT code, 7 runs (349 to 355 atoms): 2,241 to 9,872 s each on 32 vCPUs (AMD EPYC, Intel Xeon).", "r²SCAN single point of a strained bulk crystal, in our DFT code (1 atoms): 18 s on 16 vCPUs (AMD EPYC).", "r²SCAN single point, in our DFT code, 6 runs (80 to 351 atoms): 156 to 641 s each on one H100.", "r²SCAN relaxation of one of the parted halves, in our DFT code, 2 runs (80 atoms): 347 to 387 s each on 16 vCPUs (Intel Xeon 6975P-C).", "r²SCAN single point, in our DFT code, in which at least one calculation stopped for want of memory, 2 runs: 824 to 988 s each on 16 vCPUs (Intel Xeon 6975P-C).", "PBEsol relaxation of a bulk crystal, in our DFT code (1 atoms): 5 s on 8 vCPUs (AMD EPYC).", "PBEsol single point, in our DFT code, in which at least one calculation stopped for want of memory, 2 runs: 211 to 275 s each on 16 vCPUs (AMD EPYC, Intel Xeon).", "PBEsol single point, in our DFT code, 5 runs (80 to 350 atoms): 39 to 158 s each on one H100.", "RPBE relaxation of a bulk crystal, in our DFT code (1 atoms): 5 s on 8 vCPUs (AMD EPYC).", "RPBE single point, in our DFT code, in which at least one calculation stopped for want of memory, 2 runs: 198 to 233 s each on 16 vCPUs (AMD EPYC).", "RPBE single point, in our DFT code, 4 runs (80 to 350 atoms): 48 to 171 s each on one H100.", "r²SCAN relaxation of one of the parted halves, in our DFT code, 2 runs (272 to 273 atoms): 51 to 65 s each on one H100.", "PBEsol single point of a strained bulk crystal, in our DFT code (1 atoms): 13 s on 16 vCPUs (AMD EPYC).", "RPBE single point of a strained bulk crystal, in our DFT code (1 atoms): 15 s on 16 vCPUs (AMD EPYC).", "RPBE single point, in our DFT code (80 atoms): 564 s on 32 vCPUs (AMD EPYC).", "r²SCAN transmission in our DFT code, 2 runs (510 to 511 atoms): 385 to 451 s each on one H100.", "PBEsol transmission in our DFT code (510 atoms): 298 s on one H100.", "LAK transmission in our DFT code (510 atoms): 424 s on one H100.", "transmission in our DFT code, with no result as it ran out of memory, 2 runs: 43 to 57 s each on one H100.", "PBEsol+SOC transmission in our DFT code, in which at least one calculation stopped for want of memory, 2 runs: 3 to 4 s each on 32 vCPUs (AMD EPYC)."]}